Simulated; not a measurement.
{"formula": "SrOsO3", "space_group": "Pnma", "property": "band gap", "method": {"name": "HSE06, without phonons or spin–orbit coupling", "program": "dft", "known_error": "In our tests HSE06 and r²SCAN disagreed on which magnets are half-metals, as on Co₂MnSi and Co₂FeSi, and we have no test of one spin's gap against measurement."}, "notes": ["HSE06 exaggerates a metal's splitting of the spins, and can make a half-metal of one that really has no such gap, or no moments.", "The calculation keeps the crystal's symmetry, so it could miss a gap that needs orbitals or charges to order, or atoms to pair.", "Spin–orbit coupling, which is left out, can open a gap in a partly filled 4d or 5d shell.", "The remaining notes are on the crystal's structure and ground state.", "A real form can lie above another if it is made at high pressure or temperature. DFT can also misrank two forms, as r²SCAN puts rutile above anatase, and hcp Co above bcc.", "Without a U, r²SCAN can turn an insulating oxide or halide with moments into a metal.", "The magnetic orders were compared without spin–orbit coupling, which is strong on Os, and can change which is lowest.", "r²SCAN can give a metal moments that are too large, or that the real one lacks, and can choose the wrong order."], "caution": "The crystal's structure or ground state is in some doubt; see the notes after the results.", "structure": {"cell": {"a": 5.563, "b": 7.905, "c": 5.608}, "sites": [["Sr", "4c", 0.0263, 0.25, 0.4964], ["Os", "4a", 0, 0, 0], ["O", "4c", 0.4957, 0.25, 0.5606], ["O", "8d", 0.2176, 0.5312, 0.7179]], "relaxed_in": "r²SCAN", "starting_structure": "a calculated one from the Materials Project"}, "values": {"band_gap_eV": 0.0, "gap_of_one_spin_eV": 2.28}, "ground_state": {"method": "r²SCAN", "program": "dft", "energy_above_hull_meV_per_atom": 70, "band_gap_eV": 0.0, "band_gap_with_spin_orbit_eV": 0.0, "magnetic_order": "ferromagnetic"}, "notes_on_the_results": {"notes": ["It is a half-metal in HSE06: the majority spin has a gap of 2.28 eV, with the Fermi level about 0.9 eV above the gap's lower edge.", "In r²SCAN it isn't a half-metal.", "The remaining notes are on the crystal's structure and ground state.", "Another structure of this formula, one from Alexandria in space group C2/m, lies 68 meV per atom below the crystal.", "Spin–orbit coupling takes the ground state's density of states at the Fermi level from 0.22 to 0.30 per eV per atom.", "By the formula's charges, its Os has four 5d electrons, and in an octahedron spin–orbit coupling usually leaves such an ion with no moment (J = 0). So the real crystal may well have no moments on Os, and no order of them. In our tests K₂OsBr₆ and Ba₂YIrO₆ kept their moments even with the coupling, though both are really non-magnetic (Warzanowski et al., doi:10.1103/PhysRevB.108.125120, 2023; and Hammerath et al., arXiv:1707.06027, 2017)."]}, "run_times": {"this_property": ["HSE06 single point with band energies, 2 runs (20 atoms, 64 k-points, bands at 9 k-points, spin-polarised): 5.2 to 7.8 min each on 16 vCPUs (AMD EPYC).", "PBEsol+U single point, 6 runs (20 atoms, 18 k-points, spin-polarised): 6 to 18 s each on 4 vCPUs, summing to 64 s.", "PBEsol+U search for the lowest filling of the orbitals (20 atoms, 18 k-points, spin-polarised, light settings): 14 min on 4 vCPUs (AMD EPYC).", "Together these used 4.5 vCPU-hours."]}}